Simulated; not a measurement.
{"formula": "VNiIrGa", "space_group": "I-4m2", "property": "optical response and colour of a metal", "method": {"name": "r²SCAN", "program": "dft", "known_error": "In our tests on 21 metals, its reflectance near 633 nm missed the measured one by 4 percentage points in the median, but by 19 to 28 in copper, TiN and AuAl₂, and in an earlier test by 38 in VN."}, "notes": ["The spectrum is that of independent particles, without local fields or spin–orbit coupling. The free electrons' damping isn't calculated, but taken as 0.1 eV. The transitions between bands are smeared by 0.1 eV, and their lifetimes, which would smooth peaks and dips, are left out.", "A reflectance is a flat surface's at normal incidence, and the colour is that of its mirror reflection in daylight. They and ε are means over polarisations. The film is free-standing and has that mean ε, and the sunlight is AM1.5G. The sphere is far smaller than the wavelength, and a value for a range is a mean over photon energy. The dip is the lowest clear local minimum from 390 to 750 nm, and its place is only rough.", "These are the figures of the magnetic order that is given, and can change much with that order. The plasma energy and colour can be far off if the moments are false.", "The lowest plasmon is taken as the first energy at which ε₁ rises through zero with an ε₂ under 2, or under 5 if that zero is sharp. The strongest peak of energy loss can lie far higher. Over 8 eV ε₁ often grazes zero, so the plasmon can be many eV wide, and another zero could have counted. Its energy hasn't been tested against measurement.", "The remaining notes are on the crystal's structure and ground state.", "r²SCAN can give a metal moments that are too large, or that the real one lacks, and can choose the wrong order."], "values": {"unscreened_plasma_energy_of_free_electrons_eV": 2.91, "least_unscreened_plasma_energy_over_polarisations_eV": 2.29, "polarisation_of_plasmon_and_onset": "across c", "lowest_plasmon_eV": 16.96, "interband_onset_eV": null, "reflectance_percent": {"450 nm": 58, "550 nm": 56, "633 nm": 53, "650 nm": 52}, "permittivity_at_633_nm": {"ε1": 14, "ε2": 26}, "dip_in_reflectance": {"wavelength_nm": 690, "reflectance_percent": 52}, "interband_ε2": {"0.5 eV": 38, "0.75 eV": 38, "1 eV": 43, "1.25 eV": 38, "1.5 eV": 26, "2 eV": 26, "3 eV": 27, "5 eV": 9.5}, "colour_CIELAB": {"L*": 79, "a*": -2, "b*": -2, "C*": 3}, "sunlight_absorbed_by_an_opaque_piece_percent": 43, "daylight_through_a_10_nm_film_percent": 14, "width_of_hyperbolic_range_eV": 0.0, "absorption_of_a_small_sphere_in_water_um2_per_um3": {"400 to 700 nm": 8.4, "700 to 1350 nm": 3.9}, "mean_interband_ε2_from_800_to_2500_nm": 37}, "structure": {"cell": {"a": 3.834, "c": 7.029}, "sites": [["V", "2a", 0, 0, 0], ["Ni", "2c", 0, 0.5, 0.25], ["Ir", "2d", 0, 0.5, 0.75], ["Ga", "2b", 0, 0, 0.5]], "relaxed_in": "r²SCAN", "starting_structure": "a calculated one from the Alexandria database"}, "ground_state": {"method": "r²SCAN", "program": "dft", "energy_above_hull_meV_per_atom": 28, "magnetic_order": "ferromagnetic"}, "notes_on_the_results": {"notes": ["The free electrons' plasma energy is 2.91 eV (3.2 across c and 2.3 along c). The plasmon is given for light polarised across c, where the crystal conducts best. That polarisation's ε₁ first rises through zero at 0.56 eV, but with an ε₂ of 34 that is too damped to count as a plasmon. The lowest zero that is sharp, or has little loss, is the plasmon at 16.96 eV.", "Up to 8 eV, the mean ε₂ of the transitions between bands has local peaks of 43 at 1.0 eV and 31 at 2.3 eV. For light polarised across c, the ε₂ of the transitions between bands is already over 1 at 0.3 eV, the lowest energy that is looked at, so no onset is given. A clear window, in which it stays under 1 just above the plasmon, is looked for only where the plasmon lies under 5 eV.", "At 633 nm, depending on the polarisation, it reflects 55% across c and 49% along c, a contrast of 6 points.", "The absorption of a small sphere of it in water has no strong, clear peak between 0.5 and 5 eV, but rises to 53 μm² per μm³ by 5 eV. The sphere's plasmon needs ε₁ near −3.5 and a small ε₂.", "From 1.25 eV to 1.61 eV, ε₁ is negative for one polarisation and positive for another, and that is the widest of several such stretches. But to count as hyperbolic it has to be larger in size than ε₂ in both, and no such range is 0.05 eV wide. Within that stretch it comes nearest at 1.36 eV, where ε is 9.9 + 26i across c and −5.6 + 42i along c."]}, "run_times": {"this_property": ["r²SCAN single point with independent-particle optics (4 atoms, 4,608 k-points, 2,304-point k-mesh for the optics, 66 bands, k·p interpolation between the k-points, spin-polarised): 2.0 min on 4 vCPUs (AMD EPYC)."]}}